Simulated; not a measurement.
{"formula": "ZnNiTcO4", "space_group": "P1", "property": "effective masses", "method": {"name": "r²SCAN+U without spin–orbit coupling or phonons, as the bare bands' conductivity masses, averaged over each edge's carriers at 300 K", "program": "The DFT code and BoltzTraP2 26.3.1"}, "notes": ["A carrier's mass is the harmonic mean over directions.", "The distance to the next band is the least at one k-point, among the states within 0.1 eV of the edge.", "The moments are held in their order, which a real crystal may have lost at 300 K. Another order, even of nearly the same energy, can halve or double a heavy mass.", "These masses can depend strongly on the U, and with the same U two codes differed by a quarter in one of our tests. Real carriers in such a crystal may hop as small polarons, which are left out.", "The remaining notes are on the crystal's structure and ground state.", "r²SCAN+U can choose the wrong magnetic order, or give one to a crystal that really has none.", "With a U, an order of the d orbitals can distort a crystal far more than it really does."], "caution": "Some of these results are doubtful; see the notes after them.", "structure": {"cell": {"a": 5.702, "b": 5.987, "c": 6.002, "alpha": 118.07, "beta": 118, "gamma": 91.43}, "sites": [["Zn", "1a", 0, 0, 0], ["Zn", "1a", 0.3637, 0.1151, 0.7321], ["Ni", "1a", 0.6024, 0.8575, 0.188], ["Ni", "1a", 0.9923, 0.4845, 0.9868], ["Tc", "1a", 0.5128, 0.4903, 0.4764], ["Tc", "1a", 0.9603, 0.492, 0.4801], ["O", "1a", 0.198, 0.7176, 0.9306], ["O", "1a", 0.2308, 0.2661, 0.4782], ["O", "1a", 0.2338, 0.7099, 0.4656], ["O", "1a", 0.2568, 0.2654, 0.0275], ["O", "1a", 0.7291, 0.7034, 0.9216], ["O", "1a", 0.7408, 0.2458, 0.5073], ["O", "1a", 0.7437, 0.75, 0.4783], ["O", "1a", 0.7672, 0.2585, 0.0325]], "relaxed_in": "r²SCAN+U (U = 2.4 eV on Ni)", "starting_structure": "a calculated one from the Materials Project"}, "values": {"electron_mass_mₑ": 5.8, "electron_masses_by_direction_mₑ": {"at 16° from [10−1]": 3.9, "at 13° from the normal to the ab plane": 6.0, "at 21° from [1−10]": 10}, "electron_density_of_states_mass_mₑ": 7.3, "effective_density_of_conduction_states_at_300_K_per_cm3": 4.9e+20, "distance_to_the_next_conduction_band_of_its_spin_eV": 0.09, "hole_mass_mₑ": 8.2, "hole_masses_by_direction_mₑ": {"at 4° from the normal to the ab plane": 4.2, "at 21° from b": 11, "at 22° from a": 26}, "hole_density_of_states_mass_mₑ": 9.5, "effective_density_of_valence_states_at_300_K_per_cm3": 7.4e+20, "distance_to_the_next_valence_band_of_its_spin_eV": 0.12}, "ground_state": {"method": "r²SCAN+U", "program": "dft", "energy_above_hull_meV_per_atom": 58, "magnetic_order": "antiferromagnetic"}, "notes_on_the_results": {"notes": ["The gap of these bands, 1.51 eV, is well under HSE06's, 2.77, but HSE06 can overstate the gaps of such compounds, so either may be the nearer.", "The magnetic cell is twice as large as the crystal's primitive cell. That folds the bands, so the next band can be the same one, brought from another wavevector.", "The remaining notes are on the crystal's structure and ground state.", "The crystal's relaxation began in space group Cm with 14 atoms in the primitive cell, and didn't keep that symmetry.", "The crystal lies 58 meV per atom above another structure of this formula, one from our own calculations in space group Imm2.", "The crystal has moments on Tc, which has no U, and in our tests on such compounds the gap in r²SCAN+U was typically a third of HSE06's."], "on_the_method": {"known_error": "We have no test on magnets or on bands as narrow as its electrons' and holes', whose masses depend strongly on the functional and the U, and whose real carriers often hop as small polarons."}}, "run_times": {"this_property": ["r²SCAN+U single point with band energies, 6 runs (28 atoms, 144 k-points, spin-polarised): from 78 s (bands at 1 k-point) to 7.9 min (bands at 320 k-points) on 16 vCPUs, summing to 22 min.", "BoltzTraP2, band interpolation and Boltzmann transport (28 atoms, 16 bands, 394 irreducible k-points): 8 s on 4 vCPUs (Intel Xeon).", "Together these used 5.8 vCPU-hours."]}}